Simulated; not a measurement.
{"formula": "InGeTe3", "space_group": "P-31m", "property": "point defect", "of": {"defect": "N on Te's site"}, "method": {"name": "r²SCAN+rVV10 supercell at one k-point, searched from several starting structures in PBEsol, corrected for its size, and set against HSE06's band edges", "program": "VASP 6.6.1, with our DFT code for the band edges and the permittivity, and pydefect 0.10.1 for the correction", "known_error": "Twenty-four acceptors' levels were 0.26 eV from measured ones on average, and mostly too deep; formation energies were 0.5 eV off for Schottky and Frenkel pairs, nearly all in halides, and a like calculation of neutral oxygen vacancies was 0.8 eV off."}, "notes": ["Charges from +3 to −1 were calculated, in a supercell of 50 atoms whose images lie 10.2 Å apart. There, at one mean-value k-point, away from Γ, VASP relaxed 15 defect structures with PBEsol, and then, with r²SCAN+rVV10, the best at each charge that the defect held. A relaxation stops, often at its first step in the second functional, once it is predicted to gain under 4 meV more in the first or 8 meV in the second, and that gain is counted. One that runs out of steps may have up to 50 meV left. The size correction (after Kumagai and Oba) uses a static permittivity of 10 to 22 by axis.", "Only the nearest neighbours are listed, so longer bonds may be left out.", "The remaining notes are on the crystal's structure and ground state.", "Without spin–orbit coupling, a narrow gap in r²SCAN+rVV10 of a compound of Sb, Te, Hg or Tl can be too wide as well as too narrow.", "With spin–orbit coupling a gap in r²SCAN+rVV10 is usually too narrow, so it needn't be nearer the real one than the gap without."], "caution": "Some of these results are doubtful; see the notes after them.", "structure": {"cell": {"a": 7.145, "c": 7.215}, "sites": [["In", "2c", "1/3", "2/3", 0], ["Ge", "2e", 0, 0, 0.1667], ["Te", "6k", 0.3468, 0, 0.2639]], "relaxed_in": "r²SCAN+rVV10", "starting_structure": "a calculated one, made by putting other elements into a structure from the Materials Project or the Crystallography Open Database and relaxing it with the learned potential PET-OMat"}, "values": {"stable_charges": null, "transition_levels": null, "formation_energy_with_fermi_level_at_valence_band_top_eV": null, "formation_energy_with_fermi_level_in_mid_gap_eV": null}, "ground_state": {"method": "r²SCAN+rVV10", "program": "our DFT code", "energy_above_hull_meV_per_atom": 0, "magnetic_order": "none"}, "notes_on_the_results": {"notes": ["The band edges are HSE06's, by our DFT code, 1.1 eV apart. Aligned by the mean electrostatic potential, HSE06's valence-band top lies 0.18 eV below r²SCAN+rVV10's, and its conduction-band bottom 0.14 eV above r²SCAN+rVV10's, whose gap is 0.73 eV with the supercell's settings. These values leave out spin–orbit coupling, which narrows the ground state's gap by 0.24 eV. Unless it is said below, a deep level stays put while those edges move, so its depth changes by that edge's shift.", "The defect's levels aren't settled, since at a charge of +3 the whole cell rearranged. Started from the same rearrangement, the perfect supercell gains nothing that matters in PBEsol, so the rearrangement is the defect's own, and reaches too far for this cell.", "The study goes on without counting those runs of the defect, so none of the numbers below is settled. That leaves no calculated state at a charge of +3, though one there may be stable. It may lie far lower, so any formation energy below may be far too high, and any charge beyond those that were calculated is a guess. As the Fermi level rises through the gap, the defect's charge goes from +1 to −1. (+1/−1) lies 0.13 eV above the valence-band top and 0.92 eV below the conduction-band bottom. It takes more than one electron at once (negative U), and there the charge 0 lies 0.10 eV higher by a hydrogen-like estimate.", "At a charge of −1, it has 1 Ge at 1.84 Å and 2 In at 2.23 Å, where Te had 1 Ge at 2.58 Å and 2 In at 3.01 Å, and lies 0.8 Å off the site. At a charge of +1, it has 1 Ge at 1.89 Å, 1 Te at 2.03 Å and 1 In at 2.32 Å, where Te had 1 Ge at 2.58 Å and 2 In at 3.01 Å (of which 1 In is now 3.40 Å away), and lies 0.7 Å off the site, and one Te atom has moved 2.6 Å towards the defect's site.", "Formation energy, not settled: 3.13 eV with the Fermi level in mid-gap (3.40 eV at the valence-band top and 2.60 eV at the conduction-band bottom), under the conditions of growth that favour the defect most, with chemical potentials, counted from the elements at 0 K, of −1.03 eV for N and −0.19 eV for Te, in equilibrium with elemental Ge, N₂ gas at 1000 K and 1 bar and solid In₂Te₃ from our own calculations.", "At a charge of +3 at least one starting structure didn't settle, or rearranged the whole cell, and is left out.", "These further numbers aren't settled. A state at a charge of +3 isn't counted, since the whole cell rearranged. If it is counted, then by r²SCAN+rVV10's own states, at +3, +2, +1, 0 and −1, the uncounted state at a charge of +3 misses being stable by 0.24 eV."]}, "run_times": {"this_property": ["Our DFT code, r²SCAN single point, 2 runs (10 atoms): 10 s (4×4×4 k-mesh) and 15 s (150 k-points) on 4 vCPUs (AMD EPYC).", "Our DFT code, r²SCAN single point with band energies (10 atoms, 81 k-points, bands at 65 k-points): 20 s on 16 vCPUs (Intel Xeon).", "Our DFT code, r²SCAN single point with band energies, 4 runs (10 atoms): from 11 s (4×4×4 k-mesh, bands at 4 k-points) to 24 s (81 k-points, bands at 54 k-points) on 4 vCPUs (AMD EPYC), summing to 68 s.", "Our DFT code, HSE06 single point with band energies (10 atoms, 4×4×4 k-mesh, bands at 5 k-points): 2.1 min on 16 vCPUs (AMD EPYC).", "Our DFT code, r²SCAN DFPT Γ-point phonons, permittivity and Born charges with their ground state (10 atoms, 81 k-points, further k-points of its own for the field's response): 75 s on 16 vCPUs (AMD EPYC).", "pydefect, finite-size charge corrections, 16 runs: 2 to 3 s each on 4 vCPUs, summing to 39 s.", "Its runs, timed or not, include those on the perfect crystal, and any on an element, but not those behind its hull of competing phases."]}}